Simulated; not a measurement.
{"formula": "Ti2NbV2B6", "space_group": "Cmmm", "property": "relaxed structure and formation energy", "method": {"name": "r²SCAN", "program": "dft", "known_error": "On alloys and other crystals with few anions or none in our tests, it missed measured formation enthalpies by 0.05 eV per atom and volumes by 1.5% on average. Its competing phases and elements may have used any of our builds. Put on one zero, their energies agreed within 0.13 meV per atom in nine of ten, but about one magnetic run in fifty ended in another state."}, "notes": ["A learned potential took the relaxation's first steps, and DFT finished it. No distortion of lower symmetry was looked for, except any that an order of spins or orbitals brings, so the crystal may be unstable against one.", "The hull is built from a list of measured and predicted phases of these elements, in the same method. Most of those were relaxed by a learned potential and then loosely by DFT, which in a few left the potential's cell as it was.", "In our tests the cohesive energies of 22 transition metals missed by 0.4 eV per atom on average, and a compound carries its elements' errors in proportion.", "The states at the Fermi level are averaged over about 0.1 eV.", "A label such as B1 counts that element's sites, in the structure's order.", "The formation energy is relative to ω-Ti (lower in r²SCAN than its usual form), bcc Nb, bcc V and α-rhombohedral B.", "Our list of phases has no other structure of this formula, so none was compared."], "structure": {"cell": {"a": 3.032, "b": 21.834, "c": 3.186}, "sites": [["Ti", "4i", 0, 0.3812, 0], ["Nb", "2a", 0, 0, 0], ["V", "4j", 0, 0.1971, 0.5], ["B", "4i", 0, 0.2724, 0], ["B", "4j", 0, 0.0856, 0.5], ["B", "4j", 0, 0.4577, 0.5]], "relaxed_in": "r²SCAN", "before_relaxation": {"source": "a calculated one from the Open Quantum Materials Database", "space_group": "Cmmm", "cell": {"a": 3.037, "b": 21.868, "c": 3.192}, "sites": [["Ti", "4i", 0, 0.3809, 0], ["Nb", "2a", 0, 0, 0], ["V", "4j", 0, 0.1968, 0.5], ["B", "4i", 0, 0.2722, 0], ["B", "4j", 0, 0.0856, 0.5], ["B", "4j", 0, 0.4575, 0.5]]}}, "values": {"formation_energy_eV_per_atom": -0.915, "energy_above_hull_meV_per_atom": 50, "cohesive_energy_eV_per_atom": 6.58, "band_gap_eV": 0.0, "states_at_fermi_level_per_eV_per_atom": 0.24, "unenhanced_sommerfeld_coefficient_mJ_per_K2_per_mol_of_atoms": 0.57, "density_g_per_cm3": 5.6, "volume_Å3_per_atom": 9.59, "magnetic_order": "none", "dimensions_of_bonding": 3, "is_polar": false, "nearest_neighbours_Å": {"B–B": 1.79, "V–B": 2.29, "Ti–B": 2.31, "Nb–B": 2.39}, "neighbours": {"Ti": "7 B (2 at 2.31, 4 at 2.32 and 1 at 2.38 Å), 4 V at 2.79 Å, 2 Nb at 3.00 Å and 4 Ti (2 at 3.03 and 2 at 3.19 Å)", "Nb": "12 B (8 at 2.39 and 4 at 2.46 Å), 4 Ti at 3.00 Å and 4 Nb (2 at 3.03 and 2 at 3.19 Å)", "V": "7 B (2 at 2.29, 4 at 2.30 and 1 at 2.43 Å), 6 V (2 at 2.76, 2 at 3.03 and 2 at 3.19 Å) and 4 Ti at 2.79 Å", "B1": "2 B at 1.81 Å (114° apart), 6 V (2 at 2.29 and 4 at 2.30 Å) and 1 Ti at 2.38 Å", "B2": "2 B at 1.79 Å (116° apart), 4 Ti at 2.32 Å, 1 V at 2.43 Å and 2 Nb at 2.46 Å", "B3": "3 B (2 at 1.79 and 1 at 1.85 Å), 2 Ti at 2.31 Å and 4 Nb at 2.39 Å"}, "lowest_mixture_of_other_formulas": [{"formula": "TiB2", "space_group": "P6/mmm", "share_of_atoms": 0.545, "formation_energy_eV_per_atom": -1.115, "structure_is_from": "the Materials Project"}, {"formula": "V3B2", "space_group": "P4/mbm", "share_of_atoms": 0.227, "formation_energy_eV_per_atom": -0.796, "structure_is_from": "the Materials Project"}, {"formula": "Nb2VB2", "space_group": "P4/mbm", "share_of_atoms": 0.227, "formation_energy_eV_per_atom": -0.773, "structure_is_by_analogy": true}], "energy_above_that_mixture_meV_per_atom": 50}, "notes_on_the_results": {"notes": ["No lower state came from starting with parallel or opposed spins."]}, "run_times": {"relaxation_and_ground_state": ["The learned potential PET-OMat, first guess at the structure, which DFT may not use (11 atoms): 7 s on 4 vCPUs (AMD EPYC).", "r²SCAN single point, 4 runs (11 atoms): from 9 s (100 k-points, spin-polarised) to 17 s (960 k-points) on 4 vCPUs (AMD EPYC), summing to 45 s.", "r²SCAN single point, 8 runs (spin-polarised, light settings): from 6 s (11 atoms, 495 k-points) to 19 s (22 atoms, 240 k-points) on 16 vCPUs (AMD EPYC), summing to 95 s.", "r²SCAN relaxation (11 atoms, 480 k-points, 6 steps): 9 s on 16 vCPUs (AMD EPYC).", "r²SCAN single point with band energies (11 atoms, 540 k-points, bands at 463 k-points): 10 s on 16 vCPUs (AMD EPYC).", "Together these used 34 vCPU-minutes."]}}